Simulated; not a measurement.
{"formula": "La4O4S3", "space_group": "Amm2", "property": "spin–orbit splittings at the band edges", "method": {"name": "r²SCAN with spin–orbit coupling", "program": "dft", "known_error": "In our tests on 11 semiconductors with no atom heavier than tellurium, r²SCAN's split-off energies were typically 5% under the measured ones (in Carrier and Wei, arXiv:cond-mat/0403409), while its gaps are usually too narrow, and its spin splittings have had only one test against measurement (Sakano et al., arXiv:1205.3005)."}, "notes": ["The bands, and so the gap, were made self-consistent with spin–orbit coupling, with no atom moved.", "Coordinates of k are in the reciprocal axes of the conventional cell.", "The remaining notes are on the crystal's structure and ground state.", "The gap in r²SCAN is typically 20 to 30% too narrow, by our tests."], "structure": {"cell": {"a": 8.478, "b": 4.038, "c": 12.91}, "sites": [["La", "2a", 0, 0, 0], ["La", "2b", 0.5, 0, 0.0188], ["La", "4c", 0.2349, 0, 0.6938], ["O", "2a", 0, 0, 0.5921], ["O", "2b", 0.5, 0, 0.6209], ["O", "4c", 0.2435, 0, 0.0922], ["S", "2a", 0, 0, 0.3158], ["S", "4c", 0.3732, 0, 0.3573]], "relaxed_in": "r²SCAN", "starting_structure": "a calculated one, made by putting other elements into a structure from the Materials Project or the Crystallography Open Database and relaxing it with the learned potential PET-OMat"}, "values": {"r²SCAN_gap_without_the_coupling_eV": 2.67, "r²SCAN_gap_with_the_coupling_eV": 2.67, "valence_top_at": "zone-boundary point k = (0.5, 0, 0)", "conduction_bottom_at": "zone-boundary point k = (0.5, 0, 0)", "valence_spin_splitting_meV": 0, "valence_spin_splitting_coefficient_α_eV_Å": "under 0.05", "conduction_spin_splitting_meV": 0, "conduction_spin_splitting_coefficient_α_eV_Å": 0.06}, "ground_state": {"method": "r²SCAN", "program": "dft", "energy_above_hull_meV_per_atom": 1, "magnetic_order": "none"}, "notes_on_the_results": {"notes": ["Without the coupling, neither edge is a threefold level that lies clear of the other bands, so no split-off energy is given.", "Spins at the valence edge: the band's two branches lie within 1 meV of each other. Near the zone-boundary point k = (0.5, 0, 0) they have no splitting that is linear in k, or one with a coefficient under 0.05 eV Å.", "Spins at the conduction edge: the band's two branches lie within 1 meV of each other. Near the zone-boundary point k = (0.5, 0, 0) they part by 2αk, with a linear coefficient α of 0.06 eV Å along [1 0 0] and next to nothing across it. The spins mix Rashba's pattern with Dresselhaus's. Their component along any one axis makes up at most 87% of their squared length, with each direction of k weighted by its splitting squared. By the same measure, Rashba's pattern makes up 83%."]}, "run_times": {"this_property": ["r²SCAN+SOC single point with band energies (11 atoms, 48 k-points, with a search for the band edges over many further k-points): 44 s on 16 vCPUs (AMD EPYC)."]}}